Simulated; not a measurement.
{"material": "amorphous Al₀.₉Si₀.₁O₀.₉₄N₀.₄ on GaN", "family": "amorphous insulators on GaN and silicon carbide", "design": {"channel": "GaN", "host": "Al", "guest": "Si", "share": 0.1, "nitrogen": 0.3}, "what": "one periodic stack of amorphous Al₀.₉Si₀.₁O₀.₉₄N₀.₄ and GaN(0001), with two interfaces", "formula": "Al52Ga120H18N146O60Si6", "method": "Quenched from the melt with the learned potential PET-MAD, and partly relaxed in r²SCAN with the channel's inner planes held. The barriers use this stack's line-up, HSE06 edges for the channel, and dielectric-dependent PBE0 edges for the vibrating glass. The channel is two mirrored halves, whose backs are capped with hydrogen and face each other across a gap.", "check_against_measurements": {"summary": "Barriers for holes were compared with 18 photoemission values from three groups, mostly of simple oxides on GaN. A change of insulator within one group's values was 0.63 eV off, against 1.03 eV for predicting no change, but among the metal oxides alone it was hardly better than predicting no change. Barriers for electrons failed the same check (1.6 eV off, no better than no change), and oxynitrides, the interface's own dipole and the other properties are unchecked.", "properties": {"barrier for holes": {"bar": "missed, with an error in a change of 0.63 eV, where 0.5 was allowed and predicting no change gives 1.03", "least_change_taken_as_resolved": "0.65 eV"}}, "failed": {"barrier for electrons": "an error in a change of 1.63 eV, against a bar of 0.50 and 1.60 for predicting no change"}}, "known_limit": "Against 12 measured cases on GaN and SiC, ten of this method's conduction edges were within about 0.8 eV, as often high as low. MgO's was about 3 eV too low, and that of an oxide of Al and Ti 1.5 eV too high. So a change in the barrier for electrons between insulators was no better than predicting none.", "caveats": ["By our own rule, a cell is partly crystallised if its cations' strongest Bragg peak is over half a perfect crystal's. Glassy ones have 0.15 to 0.4 of it, and some lie between.", "The hybrid's gaps of these glasses can miss those of real films by about 2 eV either way. Silica's is 9.9 eV against a measured 8.9 (Afanas'ev and Stesmans, 2000), and MgO's barriers on GaN are 2.3 eV for holes and 0.1 for electrons, against a measured 1.2 and 2.8 (Supardan and colleagues, 2019)."], "against_photoemission": "This very pair wasn't compared. In the check's Al₂O₃ on GaN, the insulator's conduction edge over the channel's valence edge is 0.13 eV above the median of 3 series of measurements (whose values span 0.8 eV), and the barrier for holes is within 0.1 eV of the median of 2 series of measurements (whose values span 0.8 eV). Nitrogen moves the valence edge, and this design may miss by another amount.", "quench_ps": 13.8, "partly_crystallised": false, "strongest_bragg_peak_of_the_cations": 0.275, "barriers_ev": {"electrons": 2.156, "holes": 0.302}, "r2scan_gap_at_one_k_point_ev": 1.541, "largest_force_left_ev_angstrom": 0.061, "structure_from_learned_potential": {"lattice_angstrom": [[9.567, 5.524, 0.0], [-9.567, 5.524, 0.0], [0.0, 0.0, 47.861]], "sites_fractional": [["Ga", 0.9886, 0.5, 0.5889], ["Ga", 0.1749, 0.8363, 0.5859], ["Ga", 0.0061, 0.0062, 0.5828], ["Ga", 0.1699, 0.3288, 0.5862], ["Ga", 0.3313, 0.66, 0.585], ["Ga", 0.3399, 0.1687, 0.5872], ["Ga", 0.4975, 0.4998, 0.5882], ["Ga", 0.6676, 0.8345, 0.5849], ["Ga", 0.5024, 0.001, 0.584], ["Ga", 0.6888, 0.3478, 0.5879], ["Ga", 0.8309, 0.6719, 0.5867], ["Ga", 0.8374, 0.1667, 0.5853], ["N", 0.1625, 0.6611, 0.574], ["N", 0.3385, 0.0025, 0.572], ["N", 0.174, 0.1693, 0.5712], ["N", 0.333, 0.4963, 0.5726], ["N", 0.4972, 0.8305, 0.5721], ["N", 0.5115, 0.3381, 0.5756], ["N", 0.6623, 0.6656, 0.5727], ["N", 0.8369, 0.0036, 0.5709], ["N", 0.6712, 0.1721, 0.5738], ["N", 0.8363, 0.512, 0.5709], ["N", 0.0051, 0.8351, 0.5735], ["N", 0.0031, 0.3369, 0.5749], ["Ga", 0.1651, 0.6651, 0.5325], ["Ga", 0.3335, 0.0006, 0.5316], ["Ga", 0.1681, 0.1674, 0.5312], ["Ga", 0.3338, 0.4993, 0.5319], ["Ga", 0.4996, 0.8325, 0.5315], ["Ga", 0.5021, 0.3345, 0.5333], ["Ga", 0.666, 0.6659, 0.5321], ["Ga", 0.8335, 0.0006, 0.5309], ["Ga", 0.6673, 0.1682, 0.532], ["Ga", 0.8336, 0.5015, 0.5313], ["Ga", 0.0003, 0.8324, 0.5321], ["Ga", 0.001, 0.3346, 0.5328], ["N", 0.0, 0.5, 0.5186], ["N", 0.1667, 0.8333, 0.5186], ["N", 0.0, 0.0, 0.5186], ["N", 0.1667, 0.3333, 0.5186], ["N", 0.3333, 0.6667, 0.5186], ["N", 0.3333, 0.1667, 0.5186], ["N", 0.5, 0.5, 0.5186], ["N", 0.6667, 0.8333, 0.5186], ["N", 0.5, 0.0, 0.5186], ["N", 0.6667, 0.3333, 0.5186], ["N", 0.8333, 0.6667, 0.5186], ["N", 0.8333, 0.1667, 0.5186], ["Ga", 0.0, 0.5, 0.4777], ["Ga", 0.1667, 0.8333, 0.4777], ["Ga", 0.0, 0.0, 0.4777], ["Ga", 0.1667, 0.3333, 0.4777], ["Ga", 0.3333, 0.6667, 0.4777], ["Ga", 0.3333, 0.1667, 0.4777], ["Ga", 0.5, 0.5, 0.4777], ["Ga", 0.6667, 0.8333, 0.4777], ["Ga", 0.5, 0.0, 0.4777], ["Ga", 0.6667, 0.3333, 0.4777], ["Ga", 0.8333, 0.6667, 0.4777], ["Ga", 0.8333, 0.1667, 0.4777], ["N", 0.1667, 0.6667, 0.4643], ["N", 0.3333, 1.0, 0.4643], ["N", 0.1667, 0.1667, 0.4643], ["N", 0.3333, 0.5, 0.4643], ["N", 0.5, 0.8333, 0.4643], ["N", 0.5, 0.3333, 0.4643], ["N", 0.6667, 0.6667, 0.4643], ["N", 0.8333, 1.0, 0.4643], ["N", 0.6667, 0.1667, 0.4643], ["N", 0.8333, 0.5, 0.4643], ["N", 0.0, 0.8333, 0.4643], ["N", 1.0, 0.3333, 0.4643], ["Ga", 0.1667, 0.6667, 0.4234], ["Ga", 0.3333, 1.0, 0.4234], ["Ga", 0.1667, 0.1667, 0.4234], ["Ga", 0.3333, 0.5, 0.4234], ["Ga", 0.5, 0.8333, 0.4234], ["Ga", 0.5, 0.3333, 0.4234], ["Ga", 0.6667, 0.6667, 0.4234], ["Ga", 0.8333, 1.0, 0.4234], ["Ga", 0.6667, 0.1667, 0.4234], ["Ga", 0.8333, 0.5, 0.4234], ["Ga", 0.0, 0.8333, 0.4234], ["Ga", 1.0, 0.3333, 0.4234], ["N", 0.0, 0.5, 0.4101], ["N", 0.1667, 0.8333, 0.4101], ["N", 0.0, 0.0, 0.4101], ["N", 0.1667, 0.3333, 0.4101], ["N", 0.3333, 0.6667, 0.4101], ["N", 0.3333, 0.1667, 0.4101], ["N", 0.5, 0.5, 0.4101], ["N", 0.6667, 0.8333, 0.4101], ["N", 0.5, 0.0, 0.4101], ["N", 0.6667, 0.3333, 0.4101], ["N", 0.8333, 0.6667, 0.4101], ["N", 0.8333, 0.1667, 0.4101], ["Ga", 0.0, 0.5, 0.3692], ["Ga", 0.1667, 0.8333, 0.3692], ["Ga", 0.0, 0.0, 0.3692], ["Ga", 0.1667, 0.3333, 0.3692], ["Ga", 0.3333, 0.6667, 0.3692], ["Ga", 0.3333, 0.1667, 0.3692], ["Ga", 0.5, 0.5, 0.3692], ["Ga", 0.6667, 0.8333, 0.3692], ["Ga", 0.5, 0.0, 0.3692], ["Ga", 0.6667, 0.3333, 0.3692], ["Ga", 0.8333, 0.6667, 0.3692], ["Ga", 0.8333, 0.1667, 0.3692], ["N", 0.1667, 0.6667, 0.3558], ["N", 0.3333, 1.0, 0.3558], ["N", 0.1667, 0.1667, 0.3558], ["N", 0.3333, 0.5, 0.3558], ["N", 0.5, 0.8333, 0.3558], ["N", 0.5, 0.3333, 0.3558], ["N", 0.6667, 0.6667, 0.3558], ["N", 0.8333, 1.0, 0.3558], ["N", 0.6667, 0.1667, 0.3558], ["N", 0.8333, 0.5, 0.3558], ["N", 0.0, 0.8333, 0.3558], ["N", 1.0, 0.3333, 0.3558], ["H", 0.3333, 1.0, 0.3345], ["H", 0.1667, 0.1667, 0.3345], ["H", 0.3333, 0.5, 0.3345], ["H", 0.5, 0.8333, 0.3345], ["H", 0.6667, 0.6667, 0.3345], ["H", 0.6667, 0.1667, 0.3345], ["H", 0.8333, 0.5, 0.3345], ["H", 0.0, 0.8333, 0.3345], ["H", 1.0, 0.3333, 0.3345], ["Ga", 0.0028, 0.5068, 0.0026], ["Ga", 0.1711, 0.8386, 0.9982], ["Ga", 0.005, 0.0055, 0.0022], ["Ga", 0.1677, 0.3396, 0.0006], ["Ga", 0.3383, 0.6781, 0.0012], ["Ga", 0.3366, 0.1738, 0.9958], ["Ga", 0.5016, 0.5072, 0.0018], ["Ga", 0.6736, 0.838, 0.0024], ["Ga", 0.5146, 0.0065, 0.0006], ["Ga", 0.6699, 0.341, 0.9958], ["Ga", 0.8357, 0.6712, 0.0002], ["Ga", 0.8409, 0.1747, 0.9991], ["N", 0.1706, 0.6741, 0.0137], ["N", 0.3414, 0.008, 0.011], ["N", 0.1735, 0.1744, 0.013], ["N", 0.3331, 0.5066, 0.0137], ["N", 0.5063, 0.8392, 0.0153], ["N", 0.5026, 0.3376, 0.0114], ["N", 0.6697, 0.6685, 0.0147], ["N", 0.8396, 0.0087, 0.0143], ["N", 0.6742, 0.1779, 0.0124], ["N", 0.8323, 0.5032, 0.0132], ["N", 0.0047, 0.8359, 0.0135], ["N", 0.0035, 0.3393, 0.0139], ["Ga", 0.1675, 0.6683, 0.0545], ["Ga", 0.3344, 0.0015, 0.053], ["Ga", 0.1686, 0.1679, 0.054], ["Ga", 0.333, 0.5009, 0.0545], ["Ga", 0.5008, 0.8342, 0.0552], ["Ga", 0.5006, 0.3328, 0.0531], ["Ga", 0.6674, 0.6667, 0.055], ["Ga", 0.8342, 0.0016, 0.0547], ["Ga", 0.6681, 0.169, 0.0536], ["Ga", 0.8317, 0.4997, 0.054], ["Ga", 0.0007, 0.8329, 0.0542], ["Ga", 0.0002, 0.3333, 0.0546], ["N", 0.0, 0.5, 0.0676], ["N", 0.1667, 0.8333, 0.0676], ["N", 0.0, 0.0, 0.0676], ["N", 0.1667, 0.3333, 0.0676], ["N", 0.3333, 0.6667, 0.0676], ["N", 0.3333, 0.1667, 0.0676], ["N", 0.5, 0.5, 0.0676], ["N", 0.6667, 0.8333, 0.0676], ["N", 0.5, 0.0, 0.0676], ["N", 0.6667, 0.3333, 0.0676], ["N", 0.8333, 0.6667, 0.0676], ["N", 0.8333, 0.1667, 0.0676], ["Ga", 0.0, 0.5, 0.1085], ["Ga", 0.1667, 0.8333, 0.1085], ["Ga", 0.0, 0.0, 0.1085], ["Ga", 0.1667, 0.3333, 0.1085], ["Ga", 0.3333, 0.6667, 0.1085], ["Ga", 0.3333, 0.1667, 0.1085], ["Ga", 0.5, 0.5, 0.1085], ["Ga", 0.6667, 0.8333, 0.1085], ["Ga", 0.5, 0.0, 0.1085], ["Ga", 0.6667, 0.3333, 0.1085], ["Ga", 0.8333, 0.6667, 0.1085], ["Ga", 0.8333, 0.1667, 0.1085], ["N", 0.1667, 0.6667, 0.1219], ["N", 0.3333, 1.0, 0.1219], ["N", 0.1667, 0.1667, 0.1219], ["N", 0.3333, 0.5, 0.1219], ["N", 0.5, 0.8333, 0.1219], ["N", 0.5, 0.3333, 0.1219], ["N", 0.6667, 0.6667, 0.1219], ["N", 0.8333, 1.0, 0.1219], ["N", 0.6667, 0.1667, 0.1219], ["N", 0.8333, 0.5, 0.1219], ["N", 0.0, 0.8333, 0.1219], ["N", 1.0, 0.3333, 0.1219], ["Ga", 0.1667, 0.6667, 0.1628], ["Ga", 0.3333, 1.0, 0.1628], ["Ga", 0.1667, 0.1667, 0.1628], ["Ga", 0.3333, 0.5, 0.1628], ["Ga", 0.5, 0.8333, 0.1628], ["Ga", 0.5, 0.3333, 0.1628], ["Ga", 0.6667, 0.6667, 0.1628], ["Ga", 0.8333, 1.0, 0.1628], ["Ga", 0.6667, 0.1667, 0.1628], ["Ga", 0.8333, 0.5, 0.1628], ["Ga", 0.0, 0.8333, 0.1628], ["Ga", 1.0, 0.3333, 0.1628], ["N", 0.0, 0.5, 0.1762], ["N", 0.1667, 0.8333, 0.1762], ["N", 0.0, 0.0, 0.1762], ["N", 0.1667, 0.3333, 0.1762], ["N", 0.3333, 0.6667, 0.1762], ["N", 0.3333, 0.1667, 0.1762], ["N", 0.5, 0.5, 0.1762], ["N", 0.6667, 0.8333, 0.1762], ["N", 0.5, 0.0, 0.1762], ["N", 0.6667, 0.3333, 0.1762], ["N", 0.8333, 0.6667, 0.1762], ["N", 0.8333, 0.1667, 0.1762], ["Ga", 0.0, 0.5, 0.2171], ["Ga", 0.1667, 0.8333, 0.2171], ["Ga", 0.0, 0.0, 0.2171], ["Ga", 0.1667, 0.3333, 0.2171], ["Ga", 0.3333, 0.6667, 0.2171], ["Ga", 0.3333, 0.1667, 0.2171], ["Ga", 0.5, 0.5, 0.2171], ["Ga", 0.6667, 0.8333, 0.2171], ["Ga", 0.5, 0.0, 0.2171], ["Ga", 0.6667, 0.3333, 0.2171], ["Ga", 0.8333, 0.6667, 0.2171], ["Ga", 0.8333, 0.1667, 0.2171], ["N", 0.1667, 0.6667, 0.2304], ["N", 0.3333, 1.0, 0.2304], ["N", 0.1667, 0.1667, 0.2304], ["N", 0.3333, 0.5, 0.2304], ["N", 0.5, 0.8333, 0.2304], ["N", 0.5, 0.3333, 0.2304], ["N", 0.6667, 0.6667, 0.2304], ["N", 0.8333, 1.0, 0.2304], ["N", 0.6667, 0.1667, 0.2304], ["N", 0.8333, 0.5, 0.2304], ["N", 0.0, 0.8333, 0.2304], ["N", 1.0, 0.3333, 0.2304], ["H", 0.3333, 1.0, 0.2517], ["H", 0.1667, 0.1667, 0.2517], ["H", 0.3333, 0.5, 0.2517], ["H", 0.5, 0.8333, 0.2517], ["H", 0.6667, 0.6667, 0.2517], ["H", 0.6667, 0.1667, 0.2517], ["H", 0.8333, 0.5, 0.2517], ["H", 0.0, 0.8333, 0.2517], ["H", 1.0, 0.3333, 0.2517], ["O", 0.3229, 0.8214, 0.7353], ["O", 0.9441, 0.6908, 0.8102], ["N", 0.6805, 0.3016, 0.722], ["O", 0.3711, 0.7226, 0.9627], ["O", 0.1963, 0.3135, 0.6245], ["Al", 0.328, 0.3597, 0.9468], ["O", 0.5468, 0.3484, 0.9074], ["O", 0.9913, 0.5091, 0.964], ["O", 0.2253, 0.2042, 0.865], ["O", 0.1306, 0.9667, 0.6611], ["O", 0.5224, 0.9708, 0.6234], ["Al", 0.4334, 0.8646, 0.7051], ["Al", 0.2563, 0.9082, 0.7606], ["N", 0.6791, 0.3525, 0.954], ["O", 0.0202, 0.9357, 0.7186], ["Al", 0.8582, 0.8681, 0.6355], ["O", 0.0881, 0.117, 0.8109], ["Al", 0.2088, 0.3193, 0.8861], ["Si", 0.2067, 0.1365, 0.7881], ["Al", 0.5163, 0.6135, 0.7079], ["N", 0.8488, 0.1869, 0.9587], ["O", 0.9063, 0.7352, 0.8617], ["O", 0.1387, 0.5587, 0.7104], ["N", 0.009, 0.6607, 0.6627], ["O", 0.645, 0.2107, 0.7845], ["Al", 0.7497, 0.5362, 0.9352], ["Al", 0.3728, 0.8923, 0.9462], ["Al", 0.9413, 0.6372, 0.7749], ["Al", 0.6929, 0.9523, 0.7432], ["Al", 0.8487, 0.3558, 0.9458], ["O", 0.6467, 0.5619, 0.7162], ["O", 0.1401, 0.1782, 0.6751], ["Al", 0.1482, 0.4146, 0.6962], ["Al", 0.0326, 0.9941, 0.686], ["N", 0.7794, 0.9516, 0.9158], ["O", 0.7881, 0.0791, 0.8215], ["Si", 0.5372, 0.6391, 0.8428], ["O", 0.1953, 0.6407, 0.9183], ["O", 0.5122, 0.5087, 0.8646], ["Si", 0.6795, 0.9992, 0.6351], ["Al", 0.953, 0.0202, 0.8994], ["Al", 0.2901, 0.4782, 0.6429], ["N", 0.3037, 0.794, 0.6738], ["N", 0.1508, 0.3012, 0.7244], ["O", 0.3346, 0.6483, 0.6252], ["O", 0.9473, 0.018, 0.8624], ["N", 0.5771, 0.8128, 0.7158], ["O", 0.4724, 0.5074, 0.6273], ["Al", 0.0332, 0.4162, 0.7849], ["O", 0.8608, 0.9103, 0.6719], ["Al", 0.7861, 0.9401, 0.8425], ["O", 0.5018, 0.0328, 0.8266], ["Al", 0.9699, 0.178, 0.7404], ["Al", 0.9579, 0.8818, 0.7515], ["Si", 0.8543, 0.5655, 0.6459], ["N", 0.4353, 0.2772, 0.7015], ["N", 0.925, 0.5873, 0.915], ["Al", 0.796, 0.722, 0.8053], ["O", 0.4699, 0.5206, 0.963], ["O", 0.1325, 0.9903, 0.7694], ["Al", 0.6515, 0.7876, 0.8973], ["O", 0.1937, 0.5196, 0.7634], ["Al", 0.1761, 0.647, 0.7428], ["Al", 0.5108, 0.6946, 0.951], ["Al", 0.0404, 0.7429, 0.8423], ["O", 0.8894, 0.9979, 0.7581], ["O", 0.074, 0.1943, 0.911], ["Al", 0.4818, 0.1681, 0.7205], ["Al", 0.7107, 0.0039, 0.947], ["Al", 0.6279, 0.4117, 0.6976], ["N", 0.8675, 0.4406, 0.6229], ["Si", 0.7196, 0.1856, 0.7047], ["O", 0.3982, 0.0942, 0.7526], ["O", 0.1051, 0.6392, 0.8588], ["O", 0.1669, 0.343, 0.9603], ["Al", 0.0743, 0.6596, 0.941], ["Al", 0.1299, 0.6111, 0.6754], ["Al", 0.6332, 0.0614, 0.8035], ["Al", 0.173, 0.1376, 0.6392], ["N", 0.8112, 0.701, 0.7659], ["N", 0.1842, 0.84, 0.9576], ["Al", 0.2024, 0.5486, 0.8436], ["N", 0.6831, 0.6309, 0.9103], ["O", 0.9755, 0.2365, 0.7758], ["Al", 0.8969, 0.7204, 0.8968], ["Al", 0.1122, 0.0624, 0.846], ["O", 0.8121, 0.1581, 0.6261], ["Al", 0.7398, 0.3485, 0.7591], ["N", 0.1782, 0.4672, 0.8788], ["O", 0.4828, 0.7225, 0.9147], ["O", 0.8278, 0.6802, 0.9609], ["N", 0.1, 0.4391, 0.6604], ["Al", 0.6869, 0.8563, 0.6834], ["Al", 0.3305, 0.9803, 0.8206], ["Al", 0.6285, 0.5813, 0.6473], ["Al", 0.1595, 0.8322, 0.6562], ["O", 0.8499, 0.8969, 0.8119], ["Al", 0.0154, 0.2633, 0.9375], ["O", 0.0883, 0.7415, 0.7532], ["Si", 0.5284, 0.4798, 0.8972], ["O", 0.9586, 0.3648, 0.9173], ["O", 0.2328, 0.8377, 0.6227], ["Al", 0.6287, 0.5579, 0.7532], ["N", 0.6424, 0.7949, 0.8599], ["N", 0.361, 0.4358, 0.9115], ["N", 0.6833, 0.8348, 0.9633], ["O", 0.8009, 0.2619, 0.6765], ["N", 0.9157, 0.4665, 0.7686], ["O", 0.0071, 0.988, 0.9639], ["O", 0.1702, 0.9339, 0.8405], ["O", 0.6386, 0.9615, 0.7759], ["Al", 0.3112, 0.5807, 0.905], ["Al", 0.2802, 0.2841, 0.6986], ["Al", 0.0508, 0.5267, 0.8932], ["O", 0.5991, 0.3965, 0.7677], ["O", 0.6217, 0.6255, 0.8159], ["O", 0.3346, 0.4701, 0.6848], ["O", 0.274, 0.8626, 0.7939], ["N", 0.8013, 0.1177, 0.7232], ["N", 0.6998, 0.4804, 0.6635], ["O", 0.2759, 0.2856, 0.7733], ["Al", 0.1484, 0.984, 0.9428], ["O", 0.3833, 0.6179, 0.8366], ["Al", 0.4882, 0.2139, 0.9336], ["O", 0.5934, 0.6782, 0.6726], ["Al", 0.4903, 0.2208, 0.7803], ["N", 0.8127, 0.6825, 0.6269], ["Al", 0.9078, 0.329, 0.6475], ["Al", 0.8493, 0.8499, 0.9453], ["O", 0.345, 0.1442, 0.8042], ["O", 0.5376, 0.0551, 0.7049], ["Al", 0.9032, 0.0681, 0.7952], ["O", 0.0902, 0.4497, 0.8181], ["N", 0.3253, 0.1899, 0.9549], ["O", 0.6495, 0.9759, 0.6678], ["O", 0.5481, 0.9949, 0.9614], ["Al", 0.3697, 0.8151, 0.6377], ["O", 0.3182, 0.1468, 0.6239], ["N", 0.7037, 0.8714, 0.6228], ["O", 0.4506, 0.5382, 0.744], ["N", 0.9962, 0.8926, 0.916], ["O", 0.4039, 0.0343, 0.9244], ["Al", 0.2739, 0.4189, 0.7537], ["O", 0.0074, 0.0185, 0.6216]]}, "structure_after_r2scan": {"lattice_angstrom": [[9.567, 5.524, 0.0], [-9.567, 5.524, 0.0], [0.0, 0.0, 47.861]], "sites_fractional": [["Ga", 0.9845, 0.4944, 0.5888], ["Ga", 0.1721, 0.8319, 0.586], ["Ga", 0.003, 0.0014, 0.583], ["Ga", 0.1671, 0.3237, 0.5865], ["Ga", 0.3279, 0.6547, 0.5853], ["Ga", 0.3374, 0.1648, 0.5876], ["Ga", 0.4946, 0.4954, 0.5883], ["Ga", 0.6647, 0.8297, 0.5847], ["Ga", 0.4993, 0.9961, 0.5844], ["Ga", 0.6883, 0.3436, 0.5891], ["Ga", 0.8271, 0.6663, 0.5867], ["Ga", 0.8339, 0.1612, 0.5856], ["N", 0.1597, 0.6567, 0.574], ["N", 0.336, 0.9985, 0.5722], ["N", 0.171, 0.1647, 0.5713], ["N", 0.3301, 0.4918, 0.5726], ["N", 0.4942, 0.826, 0.5721], ["N", 0.5098, 0.3341, 0.5759], ["N", 0.6598, 0.6614, 0.5725], ["N", 0.8343, 0.9995, 0.5709], ["N", 0.6684, 0.1673, 0.574], ["N", 0.8337, 0.5075, 0.5709], ["N", 0.0022, 0.8305, 0.5736], ["N", 0.9998, 0.332, 0.575], ["Ga", 0.1648, 0.6645, 0.5327], ["Ga", 0.3334, 0.0003, 0.5318], ["Ga", 0.1678, 0.1671, 0.5314], ["Ga", 0.3335, 0.4988, 0.532], ["Ga", 0.4992, 0.832, 0.5316], ["Ga", 0.5023, 0.334, 0.5337], ["Ga", 0.6656, 0.6653, 0.5321], ["Ga", 0.8334, 0.0003, 0.531], ["Ga", 0.6669, 0.1678, 0.5323], ["Ga", 0.8332, 0.5011, 0.5314], ["Ga", 0.0, 0.8319, 0.5323], ["Ga", 0.0006, 0.334, 0.5329], ["N", 0.0, 0.5, 0.5186], ["N", 0.1667, 0.8333, 0.5186], ["N", 0.0, 0.0, 0.5186], ["N", 0.1667, 0.3333, 0.5186], ["N", 0.3333, 0.6667, 0.5186], ["N", 0.3333, 0.1667, 0.5186], ["N", 0.5, 0.5, 0.5186], ["N", 0.6667, 0.8333, 0.5186], ["N", 0.5, 0.0, 0.5186], ["N", 0.6667, 0.3333, 0.5186], ["N", 0.8333, 0.6667, 0.5186], ["N", 0.8333, 0.1667, 0.5186], ["Ga", 0.0, 0.5, 0.4777], ["Ga", 0.1667, 0.8333, 0.4777], ["Ga", 0.0, 0.0, 0.4777], ["Ga", 0.1667, 0.3333, 0.4777], ["Ga", 0.3333, 0.6667, 0.4777], ["Ga", 0.3333, 0.1667, 0.4777], ["Ga", 0.5, 0.5, 0.4777], ["Ga", 0.6667, 0.8333, 0.4777], ["Ga", 0.5, 0.0, 0.4777], ["Ga", 0.6667, 0.3333, 0.4777], ["Ga", 0.8333, 0.6667, 0.4777], ["Ga", 0.8333, 0.1667, 0.4777], ["N", 0.1667, 0.6667, 0.4643], ["N", 0.3333, 1.0, 0.4643], ["N", 0.1667, 0.1667, 0.4643], ["N", 0.3333, 0.5, 0.4643], ["N", 0.5, 0.8333, 0.4643], ["N", 0.5, 0.3333, 0.4643], ["N", 0.6667, 0.6667, 0.4643], ["N", 0.8333, 1.0, 0.4643], ["N", 0.6667, 0.1667, 0.4643], ["N", 0.8333, 0.5, 0.4643], ["N", 0.0, 0.8333, 0.4643], ["N", 1.0, 0.3333, 0.4643], ["Ga", 0.1667, 0.6667, 0.4234], ["Ga", 0.3333, 1.0, 0.4234], ["Ga", 0.1667, 0.1667, 0.4234], ["Ga", 0.3333, 0.5, 0.4234], ["Ga", 0.5, 0.8333, 0.4234], ["Ga", 0.5, 0.3333, 0.4234], ["Ga", 0.6667, 0.6667, 0.4234], ["Ga", 0.8333, 1.0, 0.4234], ["Ga", 0.6667, 0.1667, 0.4234], ["Ga", 0.8333, 0.5, 0.4234], ["Ga", 0.0, 0.8333, 0.4234], ["Ga", 1.0, 0.3333, 0.4234], ["N", 0.0, 0.5, 0.4101], ["N", 0.1667, 0.8333, 0.4101], ["N", 0.0, 0.0, 0.4101], ["N", 0.1667, 0.3333, 0.4101], ["N", 0.3333, 0.6667, 0.4101], ["N", 0.3333, 0.1667, 0.4101], ["N", 0.5, 0.5, 0.4101], ["N", 0.6667, 0.8333, 0.4101], ["N", 0.5, 0.0, 0.4101], ["N", 0.6667, 0.3333, 0.4101], ["N", 0.8333, 0.6667, 0.4101], ["N", 0.8333, 0.1667, 0.4101], ["Ga", 0.0, 0.5, 0.3692], ["Ga", 0.1667, 0.8333, 0.3692], ["Ga", 0.0, 0.0, 0.3692], ["Ga", 0.1667, 0.3333, 0.3692], ["Ga", 0.3333, 0.6667, 0.3692], ["Ga", 0.3333, 0.1667, 0.3692], ["Ga", 0.5, 0.5, 0.3692], ["Ga", 0.6667, 0.8333, 0.3692], ["Ga", 0.5, 0.0, 0.3692], ["Ga", 0.6667, 0.3333, 0.3692], ["Ga", 0.8333, 0.6667, 0.3692], ["Ga", 0.8333, 0.1667, 0.3692], ["N", 0.1667, 0.6667, 0.3558], ["N", 0.3333, 1.0, 0.3558], ["N", 0.1667, 0.1667, 0.3558], ["N", 0.3333, 0.5, 0.3558], ["N", 0.5, 0.8333, 0.3558], ["N", 0.5, 0.3333, 0.3558], ["N", 0.6667, 0.6667, 0.3558], ["N", 0.8333, 1.0, 0.3558], ["N", 0.6667, 0.1667, 0.3558], ["N", 0.8333, 0.5, 0.3558], ["N", 0.0, 0.8333, 0.3558], ["N", 1.0, 0.3333, 0.3558], ["H", 0.3333, 1.0, 0.3345], ["H", 0.1667, 0.1667, 0.3345], ["H", 0.3333, 0.5, 0.3345], ["H", 0.5, 0.8333, 0.3345], ["H", 0.6667, 0.6667, 0.3345], ["H", 0.6667, 0.1667, 0.3345], ["H", 0.8333, 0.5, 0.3345], ["H", 0.0, 0.8333, 0.3345], ["H", 1.0, 0.3333, 0.3345], ["Ga", 0.999, 0.5034, 0.0024], ["Ga", 0.1669, 0.8348, 0.9979], ["Ga", 0.9998, 0.0011, 0.0021], ["Ga", 0.1633, 0.336, 0.0005], ["Ga", 0.3345, 0.6752, 0.0012], ["Ga", 0.3322, 0.1698, 0.9958], ["Ga", 0.4979, 0.5039, 0.0016], ["Ga", 0.6684, 0.8337, 0.0022], ["Ga", 0.5109, 0.0033, 0.001], ["Ga", 0.6662, 0.3368, 0.9962], ["Ga", 0.8311, 0.667, 0.9999], ["Ga", 0.8364, 0.1707, 0.9992], ["N", 0.1668, 0.671, 0.0136], ["N", 0.3375, 0.0042, 0.0109], ["N", 0.1689, 0.1704, 0.0129], ["N", 0.3294, 0.5037, 0.0136], ["N", 0.5024, 0.8358, 0.0154], ["N", 0.4988, 0.3346, 0.0115], ["N", 0.666, 0.6651, 0.0147], ["N", 0.8349, 0.0046, 0.0143], ["N", 0.6709, 0.1744, 0.0129], ["N", 0.8292, 0.5002, 0.0133], ["N", 0.0009, 0.8323, 0.0135], ["N", 0.0, 0.3362, 0.0139], ["Ga", 0.167, 0.668, 0.0544], ["Ga", 0.3338, 0.0009, 0.0529], ["Ga", 0.168, 0.1675, 0.0539], ["Ga", 0.3325, 0.5005, 0.0544], ["Ga", 0.5004, 0.8338, 0.0552], ["Ga", 0.5001, 0.3325, 0.0531], ["Ga", 0.6669, 0.6663, 0.0549], ["Ga", 0.8336, 0.0011, 0.0546], ["Ga", 0.6676, 0.1685, 0.0537], ["Ga", 0.8313, 0.4995, 0.054], ["Ga", 0.0002, 0.8324, 0.0541], ["Ga", 0.9998, 0.333, 0.0545], ["N", 0.0, 0.5, 0.0676], ["N", 0.1667, 0.8333, 0.0676], ["N", 0.0, 0.0, 0.0676], ["N", 0.1667, 0.3333, 0.0676], ["N", 0.3333, 0.6667, 0.0676], ["N", 0.3333, 0.1667, 0.0676], ["N", 0.5, 0.5, 0.0676], ["N", 0.6667, 0.8333, 0.0676], ["N", 0.5, 0.0, 0.0676], ["N", 0.6667, 0.3333, 0.0676], ["N", 0.8333, 0.6667, 0.0676], ["N", 0.8333, 0.1667, 0.0676], ["Ga", 0.0, 0.5, 0.1085], ["Ga", 0.1667, 0.8333, 0.1085], ["Ga", 0.0, 0.0, 0.1085], ["Ga", 0.1667, 0.3333, 0.1085], ["Ga", 0.3333, 0.6667, 0.1085], ["Ga", 0.3333, 0.1667, 0.1085], ["Ga", 0.5, 0.5, 0.1085], ["Ga", 0.6667, 0.8333, 0.1085], ["Ga", 0.5, 0.0, 0.1085], ["Ga", 0.6667, 0.3333, 0.1085], ["Ga", 0.8333, 0.6667, 0.1085], ["Ga", 0.8333, 0.1667, 0.1085], ["N", 0.1667, 0.6667, 0.1219], ["N", 0.3333, 1.0, 0.1219], ["N", 0.1667, 0.1667, 0.1219], ["N", 0.3333, 0.5, 0.1219], ["N", 0.5, 0.8333, 0.1219], ["N", 0.5, 0.3333, 0.1219], ["N", 0.6667, 0.6667, 0.1219], ["N", 0.8333, 1.0, 0.1219], ["N", 0.6667, 0.1667, 0.1219], ["N", 0.8333, 0.5, 0.1219], ["N", 0.0, 0.8333, 0.1219], ["N", 1.0, 0.3333, 0.1219], ["Ga", 0.1667, 0.6667, 0.1628], ["Ga", 0.3333, 1.0, 0.1628], ["Ga", 0.1667, 0.1667, 0.1628], ["Ga", 0.3333, 0.5, 0.1628], ["Ga", 0.5, 0.8333, 0.1628], ["Ga", 0.5, 0.3333, 0.1628], ["Ga", 0.6667, 0.6667, 0.1628], ["Ga", 0.8333, 1.0, 0.1628], ["Ga", 0.6667, 0.1667, 0.1628], ["Ga", 0.8333, 0.5, 0.1628], ["Ga", 0.0, 0.8333, 0.1628], ["Ga", 1.0, 0.3333, 0.1628], ["N", 0.0, 0.5, 0.1762], ["N", 0.1667, 0.8333, 0.1762], ["N", 0.0, 0.0, 0.1762], ["N", 0.1667, 0.3333, 0.1762], ["N", 0.3333, 0.6667, 0.1762], ["N", 0.3333, 0.1667, 0.1762], ["N", 0.5, 0.5, 0.1762], ["N", 0.6667, 0.8333, 0.1762], ["N", 0.5, 0.0, 0.1762], ["N", 0.6667, 0.3333, 0.1762], ["N", 0.8333, 0.6667, 0.1762], ["N", 0.8333, 0.1667, 0.1762], ["Ga", 0.0, 0.5, 0.2171], ["Ga", 0.1667, 0.8333, 0.2171], ["Ga", 0.0, 0.0, 0.2171], ["Ga", 0.1667, 0.3333, 0.2171], ["Ga", 0.3333, 0.6667, 0.2171], ["Ga", 0.3333, 0.1667, 0.2171], ["Ga", 0.5, 0.5, 0.2171], ["Ga", 0.6667, 0.8333, 0.2171], ["Ga", 0.5, 0.0, 0.2171], ["Ga", 0.6667, 0.3333, 0.2171], ["Ga", 0.8333, 0.6667, 0.2171], ["Ga", 0.8333, 0.1667, 0.2171], ["N", 0.1667, 0.6667, 0.2304], ["N", 0.3333, 1.0, 0.2304], ["N", 0.1667, 0.1667, 0.2304], ["N", 0.3333, 0.5, 0.2304], ["N", 0.5, 0.8333, 0.2304], ["N", 0.5, 0.3333, 0.2304], ["N", 0.6667, 0.6667, 0.2304], ["N", 0.8333, 1.0, 0.2304], ["N", 0.6667, 0.1667, 0.2304], ["N", 0.8333, 0.5, 0.2304], ["N", 0.0, 0.8333, 0.2304], ["N", 1.0, 0.3333, 0.2304], ["H", 0.3333, 1.0, 0.2517], ["H", 0.1667, 0.1667, 0.2517], ["H", 0.3333, 0.5, 0.2517], ["H", 0.5, 0.8333, 0.2517], ["H", 0.6667, 0.6667, 0.2517], ["H", 0.6667, 0.1667, 0.2517], ["H", 0.8333, 0.5, 0.2517], ["H", 0.0, 0.8333, 0.2517], ["H", 1.0, 0.3333, 0.2517], ["O", 0.3043, 0.7994, 0.7356], ["O", 0.9253, 0.6742, 0.8104], ["N", 0.6634, 0.2823, 0.7218], ["O", 0.3637, 0.7189, 0.9627], ["O", 0.1889, 0.3028, 0.6246], ["Al", 0.3203, 0.3515, 0.9469], ["O", 0.5489, 0.3525, 0.9096], ["O", 0.985, 0.5027, 0.964], ["O", 0.2156, 0.1866, 0.8663], ["O", 0.1193, 0.9511, 0.6607], ["O", 0.5149, 0.9602, 0.6236], ["Al", 0.4166, 0.8459, 0.7059], ["Al", 0.2354, 0.8878, 0.7605], ["N", 0.6722, 0.3434, 0.9549], ["O", 0.0117, 0.9089, 0.7181], ["Al", 0.8504, 0.8571, 0.6359], ["O", 0.0767, 0.0974, 0.8126], ["Al", 0.1992, 0.3052, 0.8863], ["Si", 0.1846, 0.1135, 0.7888], ["Al", 0.5002, 0.5956, 0.708], ["N", 0.8419, 0.1801, 0.959], ["O", 0.8903, 0.7189, 0.8621], ["O", 0.1215, 0.5396, 0.7106], ["N", 0.9981, 0.6459, 0.6623], ["O", 0.6167, 0.1837, 0.7841], ["Al", 0.7355, 0.5232, 0.935], ["Al", 0.3688, 0.8895, 0.9462], ["Al", 0.9205, 0.6135, 0.7756], ["Al", 0.6833, 0.9361, 0.7423], ["Al", 0.8419, 0.3497, 0.9459], ["O", 0.6284, 0.5419, 0.7161], ["O", 0.1265, 0.1607, 0.6752], ["Al", 0.1311, 0.3954, 0.6961], ["Al", 0.0216, 0.9753, 0.6863], ["N", 0.7689, 0.9442, 0.9158], ["O", 0.7679, 0.0664, 0.8232], ["Si", 0.524, 0.6289, 0.8431], ["O", 0.1829, 0.6289, 0.9176], ["O", 0.5037, 0.5007, 0.8652], ["Si", 0.6718, 0.9885, 0.6353], ["Al", 0.9422, 0.0095, 0.8995], ["Al", 0.2794, 0.4659, 0.6434], ["N", 0.2905, 0.7777, 0.674], ["N", 0.1346, 0.2815, 0.724], ["O", 0.3257, 0.6374, 0.6253], ["O", 0.9354, 0.0027, 0.8626], ["N", 0.5619, 0.7958, 0.7162], ["O", 0.4647, 0.4983, 0.6271], ["Al", 0.0117, 0.3899, 0.7855], ["O", 0.8491, 0.8948, 0.6724], ["Al", 0.776, 0.9302, 0.8427], ["O", 0.4814, 0.0093, 0.8286], ["Al", 0.9544, 0.1587, 0.7398], ["Al", 0.9423, 0.8586, 0.751], ["Si", 0.8425, 0.5528, 0.6459], ["N", 0.4205, 0.2586, 0.7002], ["N", 0.912, 0.5745, 0.9152], ["Al", 0.7776, 0.7058, 0.805], ["O", 0.4615, 0.5138, 0.963], ["O", 0.1121, 0.9677, 0.7697], ["Al", 0.6407, 0.7806, 0.8971], ["O", 0.172, 0.4944, 0.7635], ["Al", 0.158, 0.6251, 0.7434], ["Al", 0.5004, 0.6869, 0.9507], ["Al", 0.0222, 0.724, 0.8426], ["O", 0.8687, 0.9722, 0.755], ["O", 0.0645, 0.1824, 0.9115], ["Al", 0.4643, 0.149, 0.7197], ["Al", 0.7032, 0.9979, 0.9471], ["Al", 0.6124, 0.3934, 0.6972], ["N", 0.8546, 0.4279, 0.6223], ["Si", 0.7036, 0.1681, 0.7043], ["O", 0.3759, 0.0729, 0.7512], ["O", 0.0858, 0.6183, 0.8585], ["O", 0.1591, 0.3343, 0.9603], ["Al", 0.0655, 0.6513, 0.9404], ["Al", 0.1166, 0.5951, 0.6758], ["Al", 0.6142, 0.0475, 0.8057], ["Al", 0.1646, 0.1244, 0.6396], ["N", 0.7926, 0.6798, 0.7657], ["N", 0.1779, 0.8348, 0.9569], ["Al", 0.1857, 0.5293, 0.8438], ["N", 0.6751, 0.6274, 0.9107], ["O", 0.9505, 0.2089, 0.7754], ["Al", 0.8832, 0.7078, 0.8971], ["Al", 0.1012, 0.0472, 0.8464], ["O", 0.8038, 0.1478, 0.626], ["Al", 0.718, 0.3251, 0.7596], ["N", 0.1643, 0.4504, 0.8792], ["O", 0.4707, 0.7112, 0.9144], ["O", 0.8153, 0.6695, 0.9609], ["N", 0.0866, 0.4241, 0.6602], ["Al", 0.6743, 0.8415, 0.6838], ["Al", 0.3121, 0.9594, 0.8209], ["Al", 0.6181, 0.5699, 0.6475], ["Al", 0.1491, 0.8169, 0.6562], ["O", 0.8254, 0.8806, 0.8107], ["Al", 0.0067, 0.2541, 0.9375], ["O", 0.069, 0.7175, 0.7541], ["Si", 0.5206, 0.476, 0.8979], ["O", 0.9476, 0.353, 0.9173], ["O", 0.2264, 0.8283, 0.6228], ["Al", 0.6104, 0.5372, 0.753], ["N", 0.6306, 0.7848, 0.8598], ["N", 0.3514, 0.4261, 0.9115], ["N", 0.6732, 0.827, 0.9632], ["O", 0.784, 0.2474, 0.6761], ["N", 0.8925, 0.4411, 0.7702], ["O", 0.9949, 0.9774, 0.9639], ["O", 0.1546, 0.9138, 0.8411], ["O", 0.6559, 0.9624, 0.7774], ["Al", 0.2987, 0.5694, 0.9044], ["Al", 0.2665, 0.2673, 0.6986], ["Al", 0.0367, 0.5115, 0.893], ["O", 0.5779, 0.3745, 0.7672], ["O", 0.6035, 0.6102, 0.8158], ["O", 0.3196, 0.4538, 0.6847], ["O", 0.262, 0.8459, 0.7935], ["N", 0.787, 0.1001, 0.722], ["N", 0.6882, 0.4673, 0.6633], ["O", 0.2563, 0.2609, 0.7728], ["Al", 0.1317, 0.9719, 0.9428], ["O", 0.3684, 0.605, 0.8375], ["Al", 0.4851, 0.2078, 0.9343], ["O", 0.5799, 0.6639, 0.673], ["Al", 0.4652, 0.1992, 0.7791], ["N", 0.8032, 0.671, 0.6269], ["Al", 0.8948, 0.3165, 0.6477], ["Al", 0.8352, 0.8378, 0.9449], ["O", 0.3266, 0.121, 0.8037], ["O", 0.5215, 0.0359, 0.7046], ["Al", 0.8426, 0.0318, 0.7916], ["O", 0.0761, 0.4288, 0.8182], ["N", 0.3191, 0.1823, 0.9548], ["O", 0.6416, 0.9635, 0.6679], ["O", 0.5423, 0.9893, 0.9623], ["Al", 0.3615, 0.8039, 0.6383], ["O", 0.3113, 0.1383, 0.6242], ["N", 0.6973, 0.8619, 0.6227], ["O", 0.4321, 0.5182, 0.7438], ["N", 0.9833, 0.8803, 0.9161], ["O", 0.4114, 0.0321, 0.9239], ["Al", 0.2557, 0.3966, 0.7539], ["O", 0.9997, 0.0072, 0.6217]]}, "definitions": "The barrier for holes is the channel's valence edge less the insulator's, and that for electrons is the insulator's conduction edge less the channel's. By our own rule, the glass's valence edge passes over one filled level for every 20 anions, which in oxides usually puts it 0.2 to 0.7 eV under the highest, and with nitrogen can put it further. Its conduction edge passes over up to as many empty levels that are spread over fewer than ten atoms.", "run_times": ["r²SCAN and HSE06 on the channel's crystal (4 atoms): 11 s on 16 vCPUs (Intel Xeon).", "melt, quench and vibrations of the glass with PET-MAD, 6 runs (129 atoms): 1,399 to 3,285 s each on 4 vCPUs (AMD EPYC, Intel Xeon).", "r²SCAN relaxation of the glass in the DFT code, 6 runs (129 atoms): 130 to 382 s each on 16 vCPUs (Intel Xeon).", "levels of the glass in the DFT code, once with HSE06 and twice with dielectric-dependent PBE0, 6 runs (129 atoms): 133 to 316 s each on 16 vCPUs (AMD EPYC, Intel Xeon).", "melt and quench of the insulator on the channel with PET-MAD, 10 runs (312 atoms): 1,296 to 5,108 s each on 16 vCPUs (AMD EPYC, Intel Xeon).", "r²SCAN relaxation of the stack in the DFT code, 10 runs (402 atoms): 342 to 895 s each on 16 vCPUs (AMD EPYC, Intel Xeon)."]}